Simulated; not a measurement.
{"formula": "Pb2NbO2(SeO3)2Cl", "space_group": "P2_1", "property": "point defect", "of": {"defect": "W on Nb's site"}, "method": {"name": "r²SCAN supercell at one k-point, searched from several starting structures in PBEsol, relaxed in VASP, given its energies by single points in our DFT code, corrected for its size, and set against HSE06's band edges", "program": "VASP 6.6.1 for the supercells' structures, with our DFT code for their energies, our DFT code for the band edges and the permittivity, and pydefect 0.10.1 for the correction", "known_error": "Twenty donors' levels were 0.15 eV from measured ones on average, but the seven deeper than 0.1 eV were 0.4 off and the worst 1.4; formation energies were 0.5 eV off for Schottky and Frenkel pairs, nearly all in halides, and a like calculation of neutral oxygen vacancies was 0.8 eV off. All those tests but the oxygen vacancies' had VASP's energies for the supercells, and not our DFT code's. The cells weren't relaxed again in our DFT code, which would usually change the energies only slightly."}, "notes": ["Charges from +1 to −1 were calculated, in a supercell of 56 atoms whose images lie 10.2 Å apart. There, at one mean-value k-point, away from Γ, VASP relaxed eleven defect structures with PBEsol, and then, with r²SCAN, the best at each charge that the defect held. A relaxation stops, often at its first step in the second functional, once it is predicted to gain under 4 meV more in the first or 8 meV in the second, and that gain is counted. One that runs out of steps may have up to 50 meV left. The size correction (after Kumagai and Oba) uses a static permittivity of 13 to 29 by axis.", "Spin–orbit coupling is left out, though it is strong in the 5d shell of W, so any level or spin that involves that shell is less sure.", "The remaining notes are on the crystal's structure and ground state.", "The gap in r²SCAN is typically 20 to 30% too narrow, by our tests."], "caution": "Some of these results are doubtful; see the notes after them.", "values": {"host_band_gap_eV": 3.59, "stable_charges": [1, 0], "further_charges_may_be_stable": true, "transition_levels": [{"charges": "+1/0", "above_valence_band_eV": null, "below_conduction_band_eV": null}], "formation_energy_with_fermi_level_at_valence_band_top_eV": {"+1": -1.85, "0": null, "-1": 4.9}, "formation_energy_with_fermi_level_in_mid_gap_eV": -0.05, "growth_for_these_energies": {"favours_the_defect": "most", "chemical_potentials_from_elements_at_0_K_eV": {"W": -5.82, "Nb": -7.24}, "in_equilibrium_with": ["Cl₂ gas at 1000 K and 1 bar", "elemental Se", "solid Pb₃(SeO₃)₂Cl₂ (structure by analogy)", "solid PbWO₃(SeO₃) (structure by analogy)"]}, "unpaired_electrons": {"+1": 0, "0": 1}}, "structure": {"cell": {"a": 8.656, "b": 5.429, "c": 10.803, "beta": 112.31}, "sites": [["Pb", "2a", 0.1837, 0, 0.202], ["Pb", "2a", 0.3122, 0.4523, 0.5213], ["Nb", "2a", 0.342, 0.4465, 0.9302], ["Se", "2a", 0.1142, 0.9479, 0.7932], ["Se", "2a", 0.483, 0.4443, 0.2715], ["Cl", "2a", 0.1421, 0.9306, 0.4523], ["O", "2a", 0.0918, 0.3998, 0.2654], ["O", "2a", 0.1262, 0.2184, 0.8807], ["O", "2a", 0.1759, 0.7344, 0.923], ["O", "2a", 0.3185, 0.3815, 0.1267], ["O", "2a", 0.3289, 0.505, 0.7648], ["O", "2a", 0.421, 0.6967, 0.3339], ["O", "2a", 0.4383, 0.2198, 0.3672], ["O", "2a", 0.4695, 0.1415, 0.9637]], "relaxed_in": "r²SCAN", "starting_structure": "a measured one from the Crystallography Open Database"}, "ground_state": {"method": "r²SCAN", "program": "our DFT code", "energy_above_hull_meV_per_atom": 0, "magnetic_order": "none"}, "notes_on_the_results": {"notes": ["Aligned by the mean electrostatic potential, HSE06's valence-band top lies 0.47 eV below r²SCAN's, and its conduction-band bottom 0.40 eV above r²SCAN's, whose gap is 2.73 eV with the supercell's settings. These values leave out spin–orbit coupling, which hardly changes the ground state's gap. Unless it is said below, a deep level stays put while those edges move, so its depth changes by that edge's shift.", "The formation energies and levels are from single points in our DFT code with r²SCAN, at the same k-point, on the structures that VASP relaxed: the perfect cell's and the defect's at charges of +1, 0 and −1, and also as the trapped electron distorts it. The elements' energies are our DFT code's too, as the chemical potentials are. The structures, the spins, the orbitals that decide which states count and the relaxation that follows a capture are VASP's. So are r²SCAN's own gap and band edges above.", "It isn't known whether the defect can turn negative.", "At a charge of +1, it has 5 O at 1.74 to 2.07 Å, where Nb had 5 O at 1.78 to 2.13 Å. At a charge of 0 the defect has the localised electron. 51% of its orbital is on one W, with 34% in all on three Nb, up to 5.4 Å away. The W's 6 bonds to O, of 1.74 to 2.14 Å, change by between −0.01 and +0.08 Å.", "The following capture's numbers are only for information, and aren't settled, since the energy of one of its two charges isn't. At a charge of 0 the defect can capture a hole from the valence-band top, which frees 2.60 eV. The atoms then move, by 2.7 amu^½ Å in mass-weighted distance, and give 0.75 eV to phonons, so the emission peaks at 1.85 eV. Of that relaxation, 0.39 eV is the correction for the cell's size, mostly for the ions' polarisation beyond it. The motion and its forces are only those within the cell. By the forces that set off that motion, the phonons' mean energy is 77 meV, and so the Huang–Rhys factor is 9.7. That makes the band 0.56 eV wide at half its height in the cold, and 0.59 eV at 300 K. The two states' parabolas cross 1.1 eV up, which is the classical barrier to capture without light. Any error in HSE06's gap passes into these energies.", "Where W has a partly filled d or f shell, its levels are less sure, since r²SCAN misplaces such a shell. At a charge of −1 the extra electrons spread widely from each of the search's usual starting structures that settled in PBEsol, whose conduction band lies too low. So four distorted starting structures were relaxed again at a k-point where that band lies 0.33 eV higher. None gave a settled structure with those electrons localised in the gap. A DX centre isn't ruled out.", "At a charge of 0 the electron settles deeply on W, whose empty d levels r²SCAN may put far too low, so that charge's energy and levels aren't settled.", "These numbers aren't settled, and are only for information. With the Fermi level at the valence-band top, the formation energy came out at 0.75 eV at a charge of 0. A localised carrier's energy is from an orbital of the distorted cell without it, and moves with its band edge from r²SCAN to HSE06. Counted from the valence-band top, the runs put the level (+1/0) at 2.60 eV.", "Cl₂ and O₂ are taken as no richer than at 1000 K and 1 bar, and all else is at 0 K. With the Fermi level less than 1.85 eV above the valence-band top its energy is below zero, so it would form until it had pushed the Fermi level back.", "At a charge of −1, where it isn't stable, the last carriers may be the band's own, which only so small a cell holds near the defect. Only the nearest neighbours are listed, so longer bonds may be left out. In such a compound of Nb and Pb, HSE06's gap may be too wide as well as too narrow, and the levels' depths err with it. The edges' error also passes into the formation energies of charged states, and of those with a shallow or localised carrier."]}, "run_times": {"this_property": ["Our DFT code, r²SCAN single point (28 atoms, 24 k-points): 23 s on 4 vCPUs (AMD EPYC).", "Our DFT code, r²SCAN single point (28 atoms, 96 k-points): 22 s on 16 vCPUs (AMD EPYC).", "Our DFT code, HSE06 single point with band energies (28 atoms, 30 k-points, bands at 2 k-points): 3.6 min on 32 vCPUs (Intel Xeon).", "Our DFT code, r²SCAN single point with band energies (28 atoms, 50 k-points, bands at 4 k-points): 15 s on 16 vCPUs (AMD EPYC).", "Our DFT code, r²SCAN DFPT Γ-point phonons, permittivity and Born charges with their ground state (28 atoms, 36 k-points, further k-points of its own for the field's response): 2.9 min on 16 vCPUs (AMD EPYC).", "pydefect, finite-size charge corrections, 15 runs: 2 to 3 s each on 4 vCPUs (AMD EPYC), summing to 36 s.", "Our DFT code, r²SCAN single point, 5 runs (56 atoms, 1 k-point): from 22 s to 74 s (spin-polarised) on 4 vCPUs (Intel Xeon), summing to 4.0 min.", "Our DFT code, r²SCAN single point with band energies (28 atoms, 50 k-points, bands at 12 k-points): 2.6 min on 4 vCPUs (Intel Xeon).", "Its runs, timed or not, include those on the perfect crystal, and any on an element, but not those behind its hull of competing phases."]}}